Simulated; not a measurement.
{"formula": "Ba2YAg3Bi4", "space_group": "P-4m2", "property": "Bader charges", "method": {"name": "r²SCAN+rVV10, with Bader's analysis of the density", "program": "our DFT code", "known_error": "In our tests on over 100 crystals, our DFT code's and VASP's mean charges of an element differed by 0.01 e in the median, and by about 0.3 e at most, in perchlorates, where our DFT code's match a calculation with all the electrons."}, "notes": ["Sites are numbered by element in the order of the structure's list, and are given only where an element's atoms differ by 0.05 e or more.", "A Bader charge is not an oxidation state: in a salt it's usually smaller, and in an alloy it also counts how the atoms share the space.", "Our own script averages the atoms' charges, and gives any maximum of the density on a bond between two like atoms of a non-metal or metalloid to those atoms.", "Electrons between the atoms, as in an electride, count as an atom's unless the density has a maximum there.", "The values leave out spin–orbit coupling."], "structure": {"cell": {"a": 5.009, "c": 12.229}, "sites": [["Ba", "2g", 0, 0.5, 0.2763], ["Y", "1a", 0, 0, 0], ["Ag", "1b", 0.5, 0.5, 0], ["Ag", "2g", 0, 0.5, 0.6239], ["Bi", "1c", 0.5, 0.5, 0.5], ["Bi", "1d", 0, 0, 0.5], ["Bi", "2g", 0, 0.5, 0.8564]], "relaxed_in": "r²SCAN+rVV10", "starting_structure": "a calculated one from the Alexandria database"}, "values": {"mean_charges_e": {"Ba": 1.29, "Y": 1.55, "Ag": -0.35, "Bi": -0.77}, "charges_of_unlike_sites_e": {"Ag1": -0.4, "Ag2": -0.33, "Bi1": -0.37, "Bi2": -0.39, "Bi3": -1.16}, "mean_basin_volumes_Å3": {"Ba": 30.2, "Y": 19.8, "Ag": 25.5, "Bi": 37.5}}, "ground_state": {"method": "r²SCAN+rVV10", "program": "our DFT code", "energy_above_hull_meV_per_atom": 107, "magnetic_order": "none"}, "run_times": {"this_property": ["Our DFT code, r²SCAN+rVV10 single point with Bader charges (10 atoms, 294 k-points): 72 s on 4 vCPUs (Intel Xeon)."]}}